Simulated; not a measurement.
{"formula": "Y3Mg3RhCuZn", "space_group": "P-6", "property": "phonon-limited electrical resistivity", "method": {"name": "Harmonic phonons and their coupling to the electrons by linear response in r²SCAN, without spin–orbit coupling, and then the Boltzmann equation, whose result our own script scales to the converged plasma energy", "program": "dft", "known_error": "In our tests it gave 0.35 to 1.6 times the measured resistivities of 37 compounds, and typically 0.85 times."}, "notes": ["The mesh of phonons stands for a supercell 12 Å wide. The electrons' smearing of 0.4 eV, with which the phonons were calculated, can hide a weak charge-density wave. For the sums over the Fermi surface, the phonons and their coupling were interpolated onto a much denser mesh.", "The resistivity that is given without an axis is the inverse of the conductivity's mean over directions, the mean free path is a mean too, and the plasma energy a root mean square.", "Spin fluctuations are left out, and if they are strong here they would add to the resistivity.", "In our tests on 20 superconductors, λ in r²SCAN was typically 1.5 times the value inferred from experiment."], "caution": "Some of these results are doubtful; see the notes after them.", "structure": {"cell": {"a": 7.565, "c": 3.919}, "sites": [["Y", "3j", 0.3125, 0.0701, 0], ["Mg", "3k", 0.0887, 0.6617, 0.5], ["Rh", "1b", 0, 0, 0.5], ["Cu", "1c", "1/3", "2/3", 0], ["Zn", "1f", "2/3", "1/3", 0.5]], "relaxed_in": "r²SCAN", "starting_structure": "a calculated one from the Open Quantum Materials Database"}, "values": {"resistivity_300K_microohm_cm": 45, "resistivity_by_axis_300K_microohm_cm": {"a": 67, "c": 28}, "resistivity_rise_300K_percent_per_K": 0.35, "resistivity_77K_microohm_cm": 8.4, "resistivity_of_8nm_wire_along_best_of_three_axes_300K_microohm_cm": 33, "current_weighted_mean_free_path_300K_nm": 3.9, "drude_lifetime_300K_fs": 8.3, "electronic_thermal_conductivity_by_wiedemann_franz_300K_W_per_m_K": 16, "plasma_energy_eV": 3.6, "plasma_energy_by_axis_eV": {"a": 2.9, "c": 4.7}, "root_mean_square_fermi_speed_1e6_m_per_s": 0.38, "states_of_both_spins_at_fermi_level_per_eV_per_atom": 0.76, "electron_phonon_coupling_lambda": 0.45, "transport_electron_phonon_coupling": 0.48, "phonon_energy_below_which_half_of_the_transport_coupling_lies_meV": 13, "phonon_energy_below_which_half_of_the_resistivity_at_77K_lies_meV": 12}, "ground_state": {"method": "r²SCAN", "program": "dft", "energy_above_hull_meV_per_atom": 0, "magnetic_order": "none"}, "notes_on_the_results": {"notes": ["In μΩ cm, the resistivity is 1207 times the transport coupling, λ_tr, over the square of the plasma energy in eV, times 0.97 for how fully 300 K excites the phonons, and times 1.05 for the rest: the current favours the states that scatter least, and the bands change within kT of the Fermi level. The rise with temperature and the value at 77 K are by Ziman's formula, which at 77 K lay 10 to 80% above the full Boltzmann equation in our tests.", "The wire is a square one along c, the best of three directions at right angles, whose walls scatter every electron diffusely. Wires in other directions may differ: in our two tests on cubic metals, they gave up to 7% more in NiAl, and about twice as much in ReO₃.", "The mean free path isn't scaled to the converged plasma energy, and its convergence with the mesh for the Fermi surface wasn't checked. With an eighth of the points on the mesh for the Fermi surface, the resistivity comes out within 1%, and the wire's differs by 1%. The full mesh's density of states is within 3% of the converged one. The phonons' own mesh wasn't refined. At q = (0, 0, 0.5) and q = (0.5, 0, 0.5) in the reciprocal axes of the cell that is given, where a distortion would double the primitive cell, the phonons are merely interpolated, so an instability there could be missed."]}, "run_times": {"this_property": ["r²SCAN single point, 2 runs (9 atoms): 10 s (54 k-points) and 49 s (637 k-points) on 4 vCPUs (Intel Xeon).", "r²SCAN relaxation (9 atoms, 250 k-points, 5 steps): 12 s on 16 vCPUs (Intel Xeon).", "r²SCAN DFPT electron–phonon coupling with its ground state, Boltzmann resistivity and Eliashberg equations (9 atoms, 324 k-points, 12-point q-mesh, 6,144-point fine k- and q-mesh): 16 min on 60 vCPUs (Intel Xeon).", "Together these used 16 vCPU-hours."]}}